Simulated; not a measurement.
{"formula": "SrPtSb", "space_group": "P-6m2", "property": "optical response and colour of a metal", "method": {"name": "r²SCAN+rVV10", "program": "dft", "known_error": "In our tests on 21 metals, its reflectance near 633 nm missed the measured one by 4 percentage points in the median, but by 19 to 28 in copper, TiN and AuAl₂, and in an earlier test by 38 in VN."}, "notes": ["The spectrum is that of independent particles, without local fields or spin–orbit coupling. The free electrons' damping isn't calculated, but taken as 0.1 eV. The transitions between bands are smeared by 0.1 eV, and their lifetimes, which would smooth peaks and dips, are left out.", "The lowest plasmon is taken as the first energy at which ε₁ rises through zero with an ε₂ under 2, or under 5 if that zero is sharp. The strongest peak of energy loss can lie far higher.", "The remaining notes are on the crystal's structure and ground state.", "A real form can lie above another if it is made at high pressure or temperature. DFT can also misrank two forms, as r²SCAN puts rutile above anatase, and hcp Co above bcc."], "values": {"unscreened_plasma_energy_of_free_electrons_eV": 4.82, "least_unscreened_plasma_energy_over_polarisations_eV": 2.99, "polarisation_of_plasmon_and_onset": "across c", "lowest_plasmon_eV": 3.36, "interband_onset_eV": 0.84, "width_of_clear_window_above_plasmon_eV": 0.0, "reflectance_percent": {"450 nm": 41, "550 nm": 40, "633 nm": 50, "650 nm": 51}, "permittivity_at_633_nm": {"ε1": -2.4, "ε2": 6.4}, "dip_in_reflectance": {"wavelength_nm": 500, "reflectance_percent": 35}, "interband_ε2": {"0.5 eV": 0.36, "0.75 eV": 0.49, "1 eV": 5.4, "1.25 eV": 22, "1.5 eV": 13, "2 eV": 5.9, "3 eV": 9.6, "5 eV": 6.0}, "plasmonic_quality_−ε1/ε2_at_633_nm": 0.38, "colour_CIELAB": {"L*": 71, "a*": 10, "b*": 2, "C*": 10}, "sunlight_absorbed_by_an_opaque_piece_percent": 51, "daylight_through_a_10_nm_film_percent": 49, "width_of_hyperbolic_range_eV": 0.0, "absorption_of_a_small_sphere_in_water_um2_per_um3": {"400 to 700 nm": 22, "700 to 1350 nm": 6.2}, "mean_interband_ε2_from_800_to_2500_nm": 9.1}, "structure": {"cell": {"a": 4.514, "c": 4.512}, "sites": [["Sr", "1a", 0, 0, 0], ["Pt", "1d", "1/3", "2/3", 0.5], ["Sb", "1f", "2/3", "1/3", 0.5]], "relaxed_in": "r²SCAN+rVV10", "starting_structure": "a calculated one from the Materials Project"}, "ground_state": {"method": "r²SCAN+rVV10", "program": "dft", "energy_above_hull_meV_per_atom": 6, "magnetic_order": "none"}, "notes_on_the_results": {"notes": ["A reflectance is a flat surface's at normal incidence, and the colour is that of its mirror reflection in daylight. They and ε are means over polarisations. The film is free-standing, and the sunlight is AM1.5G. The sphere is far smaller than the wavelength, and a value for a range is a mean over photon energy. The dip is the lowest clear local minimum from 390 to 750 nm, and its place is only rough.", "The crystal is so anisotropic that the film is calculated from the whole tensor of ε, and not from its mean. The film's value is the daylight that passes through flat grains which are much wider than the wavelength, averaged over all their orientations, for unpolarised light that falls face on. A single crystal 10 nm thick would pass 41 to 59%, depending on its orientation. A film whose grains are far smaller than its thickness would pass 50%, by Bruggeman's effective medium. We haven't tested either model of the grains against a measured film, and grains of a size between them can give a value outside both.", "The free electrons' plasma energy is 4.82 eV (5.5 across c and 3.0 along c). The plasmon is given for light polarised across c, where the crystal conducts best. That polarisation's ε₁ first rises through zero at 0.97 eV, but with an ε₂ of 8.5 that is too damped to count as a plasmon. The lowest zero that is sharp, or has little loss, is the plasmon at 3.36 eV. By axis, the lowest plasmons are: 3.36 eV (a zero at 0.97 eV is too damped) across c and 1.05 eV along c.", "Up to 8 eV, the mean ε₂ of the transitions between bands has local peaks of 22 at 1.3 eV, 9.8 at 2.9 eV and 7.4 at 4.4 eV. For light polarised across c, the ε₂ of the transitions between bands first reaches 1 at 0.84 eV. It is over 1 at the plasmon, so no clear window, in which it would stay under 1, opens there.", "At 633 nm, by axis, ε is −7.6 + 9.1i across c and 7.9 + 1.1i along c. Depending on the polarisation, it reflects 63% across c and 23% along c, a contrast of 40 points.", "Between 0.5 and 5 eV, a small sphere of it in water absorbs with its most prominent peak at 3.21 eV, where its cross-section for each volume is 57 μm² per μm³ and ε is −1.8 + 3.9i for the polarisation that absorbs most. The sphere's plasmon needs ε₁ near −3.5 and a small ε₂.", "From 1.24 eV to 2.56 eV, ε₁ is negative for one polarisation and positive for another, and that is the widest of several such stretches. But to count as hyperbolic it has to be larger in size than ε₂ in both, and no such range is 0.05 eV wide. Within that stretch it comes nearest at 1.88 eV, where ε is −9.2 + 10i across c and 7.4 + 0.86i along c.", "The remaining notes are on the crystal's structure and ground state.", "The crystal lies 6 meV per atom above another structure of this formula, one from Alexandria in space group I4_1md."]}, "run_times": {"this_property": ["r²SCAN+rVV10 single point with independent-particle optics (3 atoms, 10×10×10 k-mesh, 33 empty bands): 6.8 min on 4 vCPUs (AMD EPYC)."]}}